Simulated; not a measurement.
{"series": "Crystals in P2_1/c with 2+4+4+4+4 Al and 4 X in the primitive cell: Hall coefficients", "what_changes": "the element X, and at times its site or the structure's type", "about": "These values are gathered from the members' own records, and the series may have further members that aren't given here. A pair of members is compared in the methods that have both. The methods disagree on it if two put it in opposite orders, each by more than any stated margin, and it's otherwise too close to tell if one is within that margin. Signs are counted likewise. A percentage is null where the mean size is within the margin. Agreement between methods doesn't show that they're right.", "quantities": [{"quantity": "the mean weak-field Hall coefficient at 295 K, for equal mean free paths, in 1e-10 m³/C", "methods_and_checks": ["Plane-wave PAW DFT, on perfect crystals at zero pressure, some of which may really be disordered, or stable only at another pressure or temperature. The main method is r²SCAN. Every method takes the main one's 0 K lattice. The transport is semiclassical, and the scattering isn't calculated: all states are assumed to have equal paths. The mean is a third of the Hall tensor's trace, and is negative for electrons. Our Hall coefficients missed their lab check, which was fixed beforehand for equal paths. In 15 nonmagnetic compounds at room temperature, two of them silicides and none an aluminide, the main method's differed from the measured ones by a median 59%, with one sign wrong, and 5 of 14 elements' signs were wrong too. For equal times the compounds' differed by 57%, with no sign wrong. With the phonons' own scattering they differed by 39%, with no sign wrong, in the 14 that gave a value. Most of the measurements are of films or were read off figures, and three doubtful ones were left out. Other studies of three of our worst misses, which we looked for only afterwards, differ from those used by up to tenfold and lie nearer to ours, so these figures may overstate our errors up to twofold."], "members": [{"member": "Co2Al9 (P2_1/c)", "note": "In HSE06 the program warned of a possible lower state, with a gap or unpaired spins, though true metals can get that warning too. None was searched for. In r²SCAN its ρλ differs 2.1-fold between directions, so a polycrystal's Hall coefficient can lie far from this mean.", "r²SCAN": 2.52, "PBEsol": 2.52, "LAK": 2.67, "HSE06": 4.33}, {"member": "Rh2Al9 (P2_1/c)", "note": "In HSE06 the program warned of a possible lower state, with a gap or unpaired spins, though true metals can get that warning too. None was searched for.", "r²SCAN": 4.57, "PBEsol": 4.55, "LAK": 4.73, "HSE06": 5.87, "r²SCAN with spin–orbit coupling": 4.59}, {"member": "Ir2Al9 (P2_1/c)", "note": "In HSE06 the program warned of a possible lower state, with a gap or unpaired spins, though true metals can get that warning too. None was searched for. For a field along at least one axis, the Hall coefficient's sign depends on the scattering.", "r²SCAN": 2.52, "PBEsol": 3.17, "LAK": 2.44, "HSE06": 3.07, "r²SCAN with spin–orbit coupling": 2.07}], "agreement": {"margin": 0.05, "all methods": {"on_each_member's_sign": {"agree": 3, "disagree": 0}, "on_each_pair's_order": {"agree": 2, "disagree": 1}}, "PBEsol against r²SCAN": {"on_each_member's_sign": {"agree": 3, "disagree": 0}, "on_each_pair's_order": {"agree": 2, "disagree": 0, "too_close_to_tell": 1}, "mean_difference": 0.21, "mean_absolute_difference_as_percent_of_the_mean_size": 7.0, "mean_absolute_difference_in_changes_between_members_as_percent_of_their_mean_size": 32.7}, "LAK against r²SCAN": {"on_each_member's_sign": {"agree": 3, "disagree": 0}, "on_each_pair's_order": {"agree": 2, "disagree": 0, "too_close_to_tell": 1}, "mean_difference": 0.0767, "mean_absolute_difference_as_percent_of_the_mean_size": 4.1, "mean_absolute_difference_in_changes_between_members_as_percent_of_their_mean_size": 11.7}, "HSE06 against r²SCAN": {"on_each_member's_sign": {"agree": 3, "disagree": 0}, "on_each_pair's_order": {"agree": 2, "disagree": 0, "too_close_to_tell": 1}, "mean_difference": 1.22, "mean_absolute_difference_as_percent_of_the_mean_size": 38.1, "mean_absolute_difference_in_changes_between_members_as_percent_of_their_mean_size": 61.5}, "r²SCAN with spin–orbit coupling against r²SCAN": {"on_each_member's_sign": {"agree": 2, "disagree": 0}, "on_each_pair's_order": {"agree": 1, "disagree": 0}, "mean_difference": -0.215, "mean_absolute_difference_as_percent_of_the_mean_size": 6.6, "mean_absolute_difference_in_changes_between_members_as_percent_of_their_mean_size": 22.9}}}, {"quantity": "the mean weak-field Hall coefficient at 295 K, for equal relaxation times, in 1e-10 m³/C", "methods_and_checks": ["Plane-wave PAW DFT, on perfect crystals at zero pressure, some of which may really be disordered, or stable only at another pressure or temperature. The main method is r²SCAN. Every method takes the main one's 0 K lattice. The transport is semiclassical, and the scattering isn't calculated: all states are assumed to have equal times. The mean is a third of the Hall tensor's trace, and is negative for electrons. Our Hall coefficients missed their lab check, which was fixed beforehand for equal paths. In 15 nonmagnetic compounds at room temperature, two of them silicides and none an aluminide, the main method's differed from the measured ones by a median 59%, with one sign wrong, and 5 of 14 elements' signs were wrong too. For equal times the compounds' differed by 57%, with no sign wrong. With the phonons' own scattering they differed by 39%, with no sign wrong, in the 14 that gave a value. Most of the measurements are of films or were read off figures, and three doubtful ones were left out. Other studies of three of our worst misses, which we looked for only afterwards, differ from those used by up to tenfold and lie nearer to ours, so these figures may overstate our errors up to twofold."], "members": [{"member": "Co2Al9 (P2_1/c)", "note": "In HSE06 the program warned of a possible lower state, with a gap or unpaired spins, though true metals can get that warning too. None was searched for. In r²SCAN its ρλ differs 2.1-fold between directions, so a polycrystal's Hall coefficient can lie far from this mean.", "r²SCAN": 1.7, "PBEsol": 2.07, "LAK": 1.75, "HSE06": 2.87}, {"member": "Rh2Al9 (P2_1/c)", "note": "In HSE06 the program warned of a possible lower state, with a gap or unpaired spins, though true metals can get that warning too. None was searched for.", "r²SCAN": 2.52, "PBEsol": 2.99, "LAK": 2.54, "HSE06": 3.15, "r²SCAN with spin–orbit coupling": 2.58}, {"member": "Ir2Al9 (P2_1/c)", "note": "In HSE06 the program warned of a possible lower state, with a gap or unpaired spins, though true metals can get that warning too. None was searched for. For a field along at least one axis, the Hall coefficient's sign depends on the scattering.", "r²SCAN": 0.787, "PBEsol": 1.18, "LAK": 0.833, "HSE06": 1.73, "r²SCAN with spin–orbit coupling": 0.727}], "agreement": {"margin": 0.05, "all methods": {"on_each_member's_sign": {"agree": 3, "disagree": 0}, "on_each_pair's_order": {"agree": 3, "disagree": 0}}, "PBEsol against r²SCAN": {"on_each_member's_sign": {"agree": 3, "disagree": 0}, "on_each_pair's_order": {"agree": 3, "disagree": 0}, "mean_difference": 0.411, "mean_absolute_difference_as_percent_of_the_mean_size": 24.6, "mean_absolute_difference_in_changes_between_members_as_percent_of_their_mean_size": 5.8}, "LAK against r²SCAN": {"on_each_member's_sign": {"agree": 3, "disagree": 0}, "on_each_pair's_order": {"agree": 3, "disagree": 0}, "mean_difference": 0.0387, "mean_absolute_difference_as_percent_of_the_mean_size": 2.3, "mean_absolute_difference_in_changes_between_members_as_percent_of_their_mean_size": 1.7}, "HSE06 against r²SCAN": {"on_each_member's_sign": {"agree": 3, "disagree": 0}, "on_each_pair's_order": {"agree": 3, "disagree": 0}, "mean_difference": 0.914, "mean_absolute_difference_as_percent_of_the_mean_size": 54.8, "mean_absolute_difference_in_changes_between_members_as_percent_of_their_mean_size": 31.2}, "r²SCAN with spin–orbit coupling against r²SCAN": {"on_each_member's_sign": {"agree": 2, "disagree": 0}, "on_each_pair's_order": {"agree": 1, "disagree": 0}, "mean_difference": 0.0, "mean_absolute_difference_as_percent_of_the_mean_size": 3.6, "mean_absolute_difference_in_changes_between_members_as_percent_of_their_mean_size": 6.9}}}, {"quantity": "the transverse magnetoresistance at 295 K, in 10 T and for a path of 10 nm, in %", "methods_and_checks": ["Plane-wave PAW DFT, on perfect crystals at zero pressure, some of which may really be disordered, or stable only at another pressure or temperature. The main method is r²SCAN. Every method takes the main one's 0 K lattice. The transport is semiclassical, and the scattering isn't calculated: all states are assumed to have equal paths. It's a mean over three axes at right angles, and has no lab check."], "members": [{"member": "Co2Al9 (P2_1/c)", "note": "In HSE06 the program warned of a possible lower state, with a gap or unpaired spins, though true metals can get that warning too. None was searched for.", "r²SCAN": 3.2, "PBEsol": 3.3, "LAK": 3.0, "HSE06": 3.0}, {"member": "Rh2Al9 (P2_1/c)", "note": "In HSE06 the program warned of a possible lower state, with a gap or unpaired spins, though true metals can get that warning too. None was searched for.", "r²SCAN": 3.8, "PBEsol": 3.9, "LAK": 3.8, "HSE06": 3.3, "r²SCAN with spin–orbit coupling": 4.1}, {"member": "Ir2Al9 (P2_1/c)", "note": "In HSE06 the program warned of a possible lower state, with a gap or unpaired spins, though true metals can get that warning too. None was searched for.", "r²SCAN": 2.6, "PBEsol": 2.8, "LAK": 2.5, "HSE06": 2.0, "r²SCAN with spin–orbit coupling": 2.8}], "agreement": {"margin": 0.01, "all methods": {"on_each_member's_sign": {"agree": 3, "disagree": 0}, "on_each_pair's_order": {"agree": 3, "disagree": 0}}, "PBEsol against r²SCAN": {"on_each_member's_sign": {"agree": 3, "disagree": 0}, "on_each_pair's_order": {"agree": 3, "disagree": 0}, "mean_difference": 0.133, "mean_absolute_difference_as_percent_of_the_mean_size": 4.2, "mean_absolute_difference_in_changes_between_members_as_percent_of_their_mean_size": 8.3}, "LAK against r²SCAN": {"on_each_member's_sign": {"agree": 3, "disagree": 0}, "on_each_pair's_order": {"agree": 3, "disagree": 0}, "mean_difference": -0.1, "mean_absolute_difference_as_percent_of_the_mean_size": 3.1, "mean_absolute_difference_in_changes_between_members_as_percent_of_their_mean_size": 16.7}, "HSE06 against r²SCAN": {"on_each_member's_sign": {"agree": 3, "disagree": 0}, "on_each_pair's_order": {"agree": 3, "disagree": 0}, "mean_difference": -0.433, "mean_absolute_difference_as_percent_of_the_mean_size": 13.5, "mean_absolute_difference_in_changes_between_members_as_percent_of_their_mean_size": 33.3}, "r²SCAN with spin–orbit coupling against r²SCAN": {"on_each_member's_sign": {"agree": 2, "disagree": 0}, "on_each_pair's_order": {"agree": 1, "disagree": 0}, "mean_difference": 0.25, "mean_absolute_difference_as_percent_of_the_mean_size": 7.8, "mean_absolute_difference_in_changes_between_members_as_percent_of_their_mean_size": 8.3}}}]}